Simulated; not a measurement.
{"formula": "Ba2MnNpS6", "space_group": "C2/m", "property": "refractive index and optical absorption", "method": {"name": "r²SCAN by independent particles, moved to HSE06's gap, without excitons, local fields, phonons or spin–orbit coupling", "program": "dft", "known_error": "We have no test on magnets, and in our tests on 54 other crystals with direct gaps over 1.2 eV, it missed the refractive index measured below the gap by 3% on average."}, "notes": ["Spin–orbit coupling, which is left out, splits a partly filled f shell, and may change the gap and this spectrum markedly.", "HSE06 can hold up moments and open a false gap in a compound that is really a metal, as many with one d electron or a mixed valence are.", "The onsets share the error of HSE06's gap. We have no test on such magnets, and in our tests on four magnetic dioxides of actinides HSE06 missed the measured gap by 0.3 eV on average.", "Coordinates of k are in the reciprocal axes of the conventional cell.", "The remaining notes are on the crystal's structure and ground state.", "A partly filled 5f shell has several states in r²SCAN, and a calculation can end in one that is up to 0.1 eV per atom above the lowest, with another gap and another ranking of the magnetic orders.", "The ground state's moments on neptunium are the spins alone, without the orbital moments that spin–orbit coupling brings. The real moments on neptunium, and their order, may be quite different, or they may vanish.", "r²SCAN puts the filled 5f levels of neptunium too high and the empty ones too low, so the real gap may be much wider than r²SCAN's.", "The ground state's two gaps alone don't show whether spin–orbit coupling has inverted the bands.", "r²SCAN can choose the wrong magnetic order, or give one to a crystal that really has none."], "structure": {"cell": {"a": 12.157, "b": 6.987, "c": 7.124, "beta": 125.73}, "sites": [["Ba", "4i", 0.2524, 0, 0.7556], ["Mn", "2a", 0, 0, 0], ["Np", "2d", 0, 0.5, 0.5], ["S", "4i", 0.2448, 0, 0.3021], ["S", "8j", 0.0301, 0.2453, 0.7838]], "relaxed_in": "r²SCAN", "starting_structure": "a calculated one from the Alexandria database"}, "values": {"refractive_index_at_long_wavelengths": 4.11, "electronic_permittivity": 16.9, "refractive_index_at_589_nm": 2.83, "refractive_index_at_589_nm_by_polarisation": {"along b": 2.72, "at 5° from c": 2.69, "nearly perpendicular to the bc plane": 3.06}, "birefringence_at_long_wavelengths": 0.119, "birefringence_at_589_nm": 0.373, "abbe_number": null, "onset_of_direct_absorption_at_1_per_μm_eV": 0.46, "onset_above_band_gap_eV": 0.15, "onset_of_direct_absorption_at_10_per_μm_eV": 0.76, "direct_absorption_at_589_nm_per_μm": 32, "efficiency_of_an_ideal_solar_cell_0.5_μm_thick_by_direct_absorption_percent": 5.3}, "ground_state": {"method": "r²SCAN", "program": "dft", "energy_above_hull_meV_per_atom": 41, "magnetic_order": "ferromagnetic"}, "notes_on_the_results": {"notes": ["Every transition is moved up by 0.23 eV, which makes the least direct gap 0.46 eV, as in HSE06. The band gap in HSE06 is 0.31 eV, and without phonons nothing is absorbed between the two.", "The transition across r²SCAN's least direct gap, at the zone-boundary point k = (0.5, 0.5, −0.5), is allowed: its Kane energy 2|p|²/m is 1.23 eV, as a mean over polarisations.", "Some polarisation reaches 1 per μm at 0.46 eV, and at 0.58 eV all of them do, a spread of 0.12 eV. The first polarisation lies at 3° from c and the last nearly perpendicular to the bc plane, 88° apart.", "Up to 7 eV, the mean ε₂, smoothed by 0.1 eV, has peaks of 17 at 0.9 eV, 7.0 at 2.9 eV, 5.3 at 3.8 eV and 7.6 at 5.9 eV.", "Light of 589 nm lies above the direct gap, so the index there is the real part of a complex one, which we haven't tested and which can change fast with the wavelength. The mean index doesn't rise from 656 nm to 486, where it is 2.60 and 2.35, so it has no Abbe number.", "Sunlight (AM1.5G) offers 68.9 mA/cm² above the band gap of 0.31 eV, of which a film 500 nm thick on a mirror, with no reflection at its front, absorbs 66.5 by direct transitions. With only the radiative loss of a perfect absorber with that gap, a film's efficiency would be 5.3%.", "In a magnet one shift for all transitions is crude, and those within an ion's own shell, which colour many such crystals, are missing. With Np, spin–orbit coupling could lower the edge by anything from almost nothing to about 1.2 eV, and no value from this spectrum is corrected for that. If p, d or f levels of Np form a band edge, spin–orbit coupling mixes them, which can shrink the spread between polarisations. r²SCAN misplaces the f levels of Np, so the transitions from or to them are unreliable."]}, "run_times": {"this_property": ["HSE06 single point with band energies, 2 runs (10 atoms, 3×3×3 k-mesh, spin-polarised): 3.5 min (bands at 5 k-points) and 3.9 min (bands at 7 k-points) on 16 vCPUs (Intel Xeon).", "PBEsol+U single point, 4 runs (10 atoms, 16 k-points, spin-polarised): 14 to 23 s each on 4 vCPUs (Intel Xeon), summing to 76 s.", "PBEsol+U search for the lowest filling of the orbitals (10 atoms, 16 k-points, spin-polarised, light settings): 3.6 min on 4 vCPUs (Intel Xeon).", "HSE06 single point with band energies, with its SCF unconverged, 2 runs (10 atoms, 3×3×3 k-mesh, bands at 5 k-points, spin-polarised): 48 s to 1.8 min each on 16 vCPUs (Intel Xeon).", "r²SCAN single point with independent-particle optics, 2 runs (10 atoms, 162 k-points, spin-polarised): 37 s (1 k-point for the optics, 41 empty bands) and 13 min (73 empty bands, k·p interpolation between the k-points) on 16 vCPUs (Intel Xeon).", "Together these used 6.6 vCPU-hours."]}}